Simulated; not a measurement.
{"formula": "HfRhPdAl", "space_group": "F-43m", "property": "plasma frequency and Fermi velocity", "method": {"name": "r²SCAN", "program": "The DFT code and BoltzTraP2 26.3.1", "known_error": "In our tests on 28 metals, its plasma frequencies missed the measured ones by 13% in the median and were mostly too high, most of all in the magnets Fe and FeSn, at 1.7 and 2.6 times the measured."}, "notes": ["BoltzTraP2 interpolated the bands from 120 irreducible k-points. The sums over the Fermi surface are at 300 K, without spin–orbit coupling. The plasma frequency is Drude's, unscreened. All electrons are taken to have one mean free path λ, which isn't calculated. Correlations that make electrons heavier are left out."], "values": {"plasma_frequency_eV": 4.81, "rms_fermi_velocity_1e5_m_per_s": 5.01, "resistivity_times_mean_free_path_1e-16_ohm_m2": 11.0}, "structure": {"cell": {"a": 6.328}, "sites": [["Hf", "4a", 0, 0, 0], ["Rh", "4c", 0.25, 0.25, 0.25], ["Pd", "4d", 0.75, 0.75, 0.75], ["Al", "4b", 0.5, 0.5, 0.5]], "relaxed_in": "r²SCAN", "starting_structure": "a calculated one from the Open Quantum Materials Database"}, "ground_state": {"method": "r²SCAN", "program": "dft", "energy_above_hull_meV_per_atom": 39, "magnetic_order": "none"}, "notes_on_the_results": {"notes": ["On their own k-mesh, these sums have 0.56 states per eV and atom at the Fermi level."]}, "run_times": {"this_property": ["r²SCAN single point with band energies, 3 runs (4 atoms, 9×9×9 k-mesh): from 9 s (bands at 56 k-points) to 19 s (bands at 320 k-points) on 4 vCPUs (AMD EPYC), summing to 39 s.", "BoltzTraP2, band interpolation and Boltzmann transport, 2 runs (4 atoms): 6 s (3 bands, 56 irreducible k-points) and 7 s (4 bands, 120 irreducible k-points) on 4 vCPUs (Intel Xeon).", "Together these used 3.5 vCPU-minutes."]}}